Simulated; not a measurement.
{"formula": "MgHg4Se5", "space_group": "I-4m2", "property": "Bader charges", "method": {"name": "r²SCAN+rVV10, with Bader's analysis of the density", "program": "our DFT code", "known_error": "In our tests on over 100 crystals, our DFT code's and VASP's mean charges of an element differed by 0.01 e in the median, and by about 0.3 e at most, in perchlorates, where our DFT code's match a calculation with all the electrons."}, "notes": ["Sites are numbered by element in the order of the structure's list, and are given only where an element's atoms differ by 0.05 e or more.", "A Bader charge is not an oxidation state: in a salt it's usually smaller, and in an alloy it also counts how the atoms share the space.", "Our own script averages the atoms' charges, and gives any maximum of the density on a bond between two like atoms of a non-metal or metalloid to those atoms.", "Electrons between the atoms, as in an electride, count as an atom's unless the density has a maximum there.", "The values leave out spin–orbit coupling."], "caution": "The crystal's structure or ground state is in some doubt; see the notes after the results.", "structure": {"cell": {"a": 4.323, "c": 30.367}, "sites": [["Mg", "2a", 0, 0, 0], ["Hg", "4e", 0, 0, 0.199], ["Hg", "4e", 0, 0, 0.403], ["Se", "2c", 0, 0.5, 0.25], ["Se", "4f", 0, 0.5, 0.0457], ["Se", "4f", 0, 0.5, 0.6481]], "relaxed_in": "r²SCAN+rVV10", "starting_structure": "a calculated one, made by putting other elements into a structure from the Materials Project or the Crystallography Open Database and relaxing it with the learned potential PET-OMat"}, "values": {"mean_charges_e": {"Mg": 1.65, "Hg": 0.43, "Se": -0.67}, "charges_of_unlike_sites_e": {"Se1": -0.43, "Se2": -1.04, "Se3": -0.43}, "mean_basin_volumes_Å3": {"Mg": 6.9, "Hg": 27.2, "Se": 33.6}}, "ground_state": {"method": "r²SCAN+rVV10", "program": "our DFT code", "energy_above_hull_meV_per_atom": 31, "magnetic_order": "none"}, "notes_on_the_results": {"notes": ["The remaining notes are on the crystal's structure and ground state.", "The ground state's bands, in r²SCAN+rVV10, touch or overlap only slightly, and that functional can close a real gap."]}, "run_times": {"this_property": ["Our DFT code, r²SCAN+rVV10 single point with Bader charges (10 atoms, 324 k-points): 27 s on 4 vCPUs (AMD EPYC)."]}}